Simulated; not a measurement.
{"formula": "Li4BaCu3F12", "space_group": "Im-3", "property": "Bader charges", "method": {"name": "r²SCAN+U (U = 3 eV on Cu), with Bader's analysis of the density", "program": "our DFT code", "known_error": "In our tests on over 100 crystals, our DFT code's and VASP's mean charges of an element differed by 0.01 e in the median, and by about 0.3 e at most, in perchlorates, where our DFT code's match a calculation with all the electrons."}, "notes": ["A Bader charge is not an oxidation state: in a salt it's usually smaller, and in an alloy it also counts how the atoms share the space.", "Our own script averages the atoms' charges, and gives any maximum of the density on a bond between two like atoms of a non-metal or metalloid to those atoms.", "The remaining notes are on the crystal's structure and ground state.", "In our tests on five chlorides and bromides, the gap in r²SCAN with a U was up to 1.5 eV too narrow. We have tested no fluoride, whose gap may be several eV too narrow.", "r²SCAN+U can choose the wrong magnetic order, or give one to a crystal that really has none."], "caution": "The crystal's structure or ground state is in some doubt; see the notes after the results.", "structure": {"cell": {"a": 7.529}, "sites": [["Li", "8c", 0.25, 0.25, 0.25], ["Ba", "2a", 0, 0, 0], ["Cu", "6b", 0, 0.5, 0.5], ["F", "24g", 0, 0.1752, 0.3168]], "relaxed_in": "r²SCAN+U (U = 3 eV on Cu)", "starting_structure": "a calculated one from the Alexandria database"}, "values": {"mean_charges_e": {"Li": 0.92, "Ba": 1.71, "Cu": 1.41, "F": -0.8}, "mean_basin_volumes_Å3": {"Li": 2.9, "Ba": 20.0, "Cu": 10.0, "F": 12.6}}, "ground_state": {"method": "r²SCAN+U", "program": "our DFT code", "energy_above_hull_meV_per_atom": 0, "magnetic_order": "ferromagnetic", "kind_of_order_is_decided_in_this_method": false}, "notes_on_the_results": {"notes": ["The remaining notes are on the crystal's structure and ground state.", "The magnetic order is undecided, since the lowest states are too close to rank with confidence."]}, "run_times": {"this_property": ["Our DFT code, r²SCAN+U single point with Bader charges (20 atoms, 6×6×6 k-mesh, spin-polarised): 57 s on 4 vCPUs (Intel Xeon)."]}}